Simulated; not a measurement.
{"formula": "Pd3B", "space_group": "Pnma", "property": "dilute substitutional solute", "of": {"solute": "Cu"}, "method": {"name": "r²SCAN supercell, relaxed in a fixed cell and corrected for its strain", "program": "dft", "known_error": "In pure non-magnetic metals, plain r²SCAN missed 22 measured heats of solution by 0.13 eV on average and up to 0.5, 32 changes of volume by 0.6 Å³ and up to 3.8, with transition metals' the worst, and 18 bindings with a vacancy by 0.07 eV and up to 0.2, and all three heats at saturation were 0.3 to 0.7 eV too high; no compound was checked."}, "notes": ["One atom of Cu took the place of one of Pd or B in a supercell of 64 atoms that repeats every 9.7 Å, and the atoms were relaxed in the fixed cell. Each of three unlike sites was calculated.", "An element's sites are numbered in the order in which the structure lists them."], "values": {"replaces": "Pd", "site": ["Pd", "8d", 0.1791, 0.0718, 0.6762], "heat_of_solution_from_its_element_eV": 0.15, "chemical_potential_of_the_replaced_atom_for_that_heat_from_its_element_eV": -0.23, "heat_of_solution_at_saturation_eV": 0.24, "change_of_volume_Å3_per_solute_atom": -2.8}, "structure": {"cell": {"a": 5.483, "b": 7.629, "c": 4.862}, "sites": [["Pd", "4c", 0.0387, 0.25, 0.1587], ["Pd", "8d", 0.1791, 0.0718, 0.6762], ["B", "4c", 0.3886, 0.25, 0.9349]], "relaxed_in": "r²SCAN", "starting_structure": "a measured one from the Crystallography Open Database"}, "ground_state": {"method": "r²SCAN", "program": "dft", "energy_above_hull_meV_per_atom": 0, "magnetic_order": "none"}, "notes_on_the_results": {"notes": ["Its heat of solution on Pd2 is 0.15 eV, counted from fcc Cu (space group Fm-3m). That is for the growth of the host that favours the solute most, with a chemical potential, counted from the element at 0 K, of −0.23 eV for Pd, in equilibrium with solid Pd₂B from the Materials Project. The heat would be 0.27 eV on Pd1 and 1.20 eV on B, in the growth that favours each. So those differences needn't be site preferences. The Cu prefers the site of Pd2 to that of B by 1.25 eV where the host is grown poorest in Pd, and the site of Pd2 to that of B by 0.99 eV where it is poorest in B. At saturation the heat on Pd2 is 0.24 eV, with chemical potentials, counted from the elements at 0 K, of −0.09 eV for Cu and −0.23 eV for Pd, in equilibrium with solid Pd₂B from the Materials Project and solid Pd₃Cu₃B. The higher the heat at saturation, the less dissolves.", "With the Cu on Pd2, relaxing moves the nearest atoms: 2 B by 0.04 Å outwards. The Cu ends 0.05 Å off the site, and as nearest neighbours has 2 B at 2.23 to 2.26 Å and 1 Pd at 2.64 Å. By the cell's stress and the host's bulk modulus, each atom of Cu would shrink the crystal by 2.8 Å³, or 22% of a mean atom's volume. The Cu has next to no moment.", "On Pd1 the Cu would change the volume by −2.2 Å³, and has 2 B at 2.15 to 2.25 Å. On B it would change the volume by +8.7 Å³, and has 8 Pd at 2.37 to 2.66 Å.", "No site between the atoms was calculated. Each cell was relaxed again after the Cu had been pushed 0.3 Å off its place, so that no symmetry could hold it. That gained no more than 0.02 eV. A lower form may still have been missed. Zero-point motion and the entropy of vibrations are left out."]}, "run_times": {"this_property": ["Choice of a supercell: 2 s on 16 vCPUs (AMD EPYC).", "r²SCAN single point, 9 runs: from 18 s (16 atoms, 768 k-points) to 5.5 min (64 atoms, 192 k-points) on 16 vCPUs (AMD EPYC), summing to 20 min.", "r²SCAN relaxation in a fixed cell, 9 runs (64 atoms, 3×3×3 k-mesh): from 71 s (4 steps) to 2.3 min (5 steps) on 16 vCPUs (AMD EPYC), summing to 14 min.", "Together these used 9.1 vCPU-hours.", "Its runs, timed or not, include those on the perfect crystal, but not any shared ones behind its elements' energies and its competing phases."]}}